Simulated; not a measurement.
{"formula": "SrMg", "space_group": "Pm-3m", "property": "surface energy and work function", "of": {"face": "(1 1 1)", "termination": "half a plane of Mg, with Sr at 1.21 Å beneath it as cut"}, "method": {"name": "r²SCAN on a slab", "program": "dft"}, "notes": ["The cut leaves half of one plane on each side, and a face that ends in a whole plane can have very different values.", "The cut breaks 19.7 Sr–Mg (3.64 Å) and 9.8 Sr–Sr (4.20 Å) bonds per nm², for the two new faces together.", "The slab is bare and stoichiometric. A learned potential (PET-OMat) chose its cut and starting positions, from which r²SCAN relaxed it."], "caution": "Some of these results are doubtful; see the notes after them.", "values": {"surface_energy_J_per_m2": null, "work_function_eV": null}, "structure": {"cell": {"a": 4.197}, "sites": [["Sr", "1a", 0, 0, 0], ["Mg", "1b", 0.5, 0.5, 0.5]], "relaxed_in": "r²SCAN", "starting_structure": "a calculated one from the Materials Project", "slab": {"atoms": 24, "thickness_A": 14.5, "surface_cell": {"a": 5.94, "b": 10.28, "gamma": 90.0}}}, "ground_state": {"method": "r²SCAN", "program": "dft", "energy_above_hull_meV_per_atom": 37, "magnetic_order": "none"}, "notes_on_the_results": {"notes": ["More than 3.5 Å below the face, neighbouring atoms move 0.5 Å against each other as the slab relaxes, so it may no longer be a piece of this crystal. So its figures are unreliable, and none is given as a value."], "on_the_method": {"known_error": "None applies, since it gives no value."}}, "run_times": {"this_property": ["The learned potential PET-OMat, first guess at the structure, which DFT may not use (2 atoms): 7 s on 4 vCPUs (Intel Xeon).", "The learned potential PET-OMat, screening and relaxations of candidate slabs, 3 runs (at most 112 atoms): from 19 s (1 face) to 48 s (8 faces) on 16 vCPUs, summing to 97 s.", "r²SCAN relaxation in a fixed cell, 4 runs (cell with vacuum): from 12 s (10 atoms, 63 k-points, 4 steps) to 44 s (24 atoms, 28 k-points, 5 steps) on 16 vCPUs (AMD EPYC), summing to 80 s.", "r²SCAN single point, 7 runs: from 9 s (2 atoms, 2,704 k-points) to 59 s (4 atoms, 1,620 k-points) on 4 vCPUs (AMD EPYC), summing to 3.2 min.", "r²SCAN single point (24 atoms, 60 k-points, cell with vacuum): 39 s on 16 vCPUs (AMD EPYC).", "Together these used 71 vCPU-minutes.", "These runs were for 4 cuts of its faces together."]}}